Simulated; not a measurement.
{"material": "ScPt₃ on c-BN(001)", "family": "contacts to nitride semiconductors", "design": {"semiconductor": "c-BN", "face": "(001)", "contact": "ScPt3"}, "name": "ScPt₃ on c-BN(001)", "semiconductor": "c-BN", "semiconductor_face": "(001)", "contact": "ScPt3", "contact_structure": "relaxed from COD 1523300", "contact_space_group": "Pm-3m", "spin": "none, so any magnetic order is left out", "terminating_element": null, "segregated_element": null, "method": "Periodic cells of alternating semiconductor and contact, each with two interfaces and its own orientation of the contact, which takes the strain. The learned potential PET-MAD chose each cell's endings and arrangement. Our DFT code then relaxed all but the semiconductor's middle in r²SCAN (PAW, 480 eV). A barrier joins r²SCAN's Fermi level to the bulk's HSE06 band edges through the electrostatic potential in that middle, with spin–orbit coupling in the valence edge. It and the interface energy are means of the cell's two interfaces. The interface energy is against the bulk semiconductor and the strained contact, whose strain energy is the learned potential's, at the chemical potentials given, which are in the middle of any range that is left free, and against the pure element for any added atoms. That with no reservoir has each cell at the potentials that favour it least, of those that the two crystals allow. A relaxation has settled once its forces are under 0.12 eV/Å and the next step promises under 0.03 eV, or once they are under 0.35 eV/Å and two steps have gained under 0.03 eV.", "check_against_measurements": {"summary": "This method failed its comparison with measurements on such contacts. Against published electron barriers of 13 contacts on GaN and AlN, it was 1.16 eV off (root mean square), though studies of n-type and p-type layers differ by more than that among themselves. Within one study, the difference between two contacts was 1.00 eV off, which is worse than the 0.42 eV of predicting none. AlGaN₂, BN, most compounds and interface energies are unchecked. That comparison came before the search was made to favour stoichiometric faces, and a rerun of most of its cases was still worse than predicting none. The calculated gaps of GaN and AlN are 3.15 and 5.61 eV, against a measured 3.43 (Liu et al., MRS Proceedings) and 6.02 (Physical Review B 82, 075208, 2010). So these values are this method's, and aren't known to be a real contact's.", "properties": {}}, "notes": ["with one cell, the barrier is that of the arrangement found, and another search could give a different one", "every interface is clean and at 0 K; the search lets the outer 3 to 4 Å of each crystal mix, which for a reactive metal can take up most or all of the contact, as that may be only 11 Å thick", "the search is short and can miss the lowest arrangement, and the barriers have no image lowering or band bending", "the k-mesh is shifted to leave out the zone's centre, so states at a band's very edge aren't sampled; a negative barrier means that the Fermi level lies in the band, and its size is rough", "VASP supplied the band edges' small steps from the k-mesh to the true extrema, and the spin–orbit shift", "in choosing the cells, any more or less N than a stoichiometric face has was priced at whichever end of the semiconductor's range of chemical potentials favours it least"], "electron_barrier_eV": 3.22, "hole_barrier_eV": 2.56, "hse06_band_gap_eV": 5.78, "interface_energy_J_per_m2": 4.21, "interface_energy_with_no_reservoir_J_per_m2": 5.27, "values_are": "means over the cells", "cells_without_a_result": 0, "barrier_standard_error_eV": 0.92, "barrier_standard_error_is": "from the difference between a cell's two interfaces", "chemical_potentials_against_the_elements_eV": {"B": -1.32, "N": -1.32, "Sc": -2.26, "Pt": -0.75}, "cells": [{"contact_face": "(100)", "contact_strains_percent": [1.6, 1.6], "area_angstrom2": 32.6, "formula": "B43N42Pt20Sc8", "electron_barrier_eV": 3.22, "hole_barrier_eV": 2.56, "interface_energy_J_per_m2": 4.21, "rough_electron_barriers_at_the_semiconductors_upper_and_lower_faces_from_the_field_in_its_middle_eV": [2.3, 4.14], "k_mesh": [6, 6, 1], "largest_force_eV_per_angstrom": 0.228, "relaxation_settled": true, "thickest_mixed_layer_angstrom": 0.0, "contact_atoms": 28, "contact_atoms_over_3.6_angstrom_from_the_semiconductors": 18, "structure_from_the_learned_potential": {"lattice_angstrom": [[2.555, 5.11, 0.0], [-5.11, 2.555, 0.0], [-0.165, -0.464, 30.057]], "species": ["Pt", "Pt", "Pt", "Pt", "Pt", "Pt", "Sc", "Sc", "B", "B", "B", "N", "N", "N", "N", "N", "B", "B", "B", "B", "B", "N", "N", "N", "N", "N", "B", "B", "B", "B", "B", "N", "N", "N", "N", "N", "B", "B", "B", "B", "B", "N", "N", "N", "N", "N", "B", "B", "B", "B", "B", "N", "N", "N", "N", "N", "B", "B", "B", "B", "B", "N", "N", "N", "N", "N", "B", "B", "B", "B", "B", "N", "N", "N", "N", "N", "B", "B", "B", "B", "B", "N", "N", "N", "N", "N", "B", "B", "B", "B", "B", "N", "N", "Pt", "Pt", "Sc", "Sc", "Pt", "Pt", "Pt", "Pt", "Sc", "Sc", "Pt", "Pt", "Pt", "Pt", "Pt", "Pt", "Sc", "Sc", "Pt", "Pt"], "cartesian_positions_angstrom": [[0.507, 1.675, -10.798], [-2.063, 2.96, -10.735], [1.797, 4.208, -10.67], [-0.818, 5.476, -10.648], [-0.107, 3.379, -8.855], [-3.918, 2.492, -8.844], [-1.579, 0.953, -8.74], [-2.498, 5.088, -8.177], [-2.742, 2.562, -7.078], [-4.919, 2.535, -7.073], [-0.003, 2.588, -7.036], [-0.028, 1.276, -6.344], [-2.521, 1.325, -6.34], [-2.551, 3.812, -6.332], [-2.573, 6.442, -6.317], [0.006, 3.732, -6.215], [-1.264, 6.361, -5.458], [-1.283, 3.841, -5.426], [1.291, 3.85, -5.415], [-1.32, 1.277, -5.404], [-3.778, 3.84, -5.384], [-1.275, 5.114, -4.526], [-3.827, 2.549, -4.513], [-3.815, 5.105, -4.501], [1.266, 5.119, -4.506], [-1.284, 2.55, -4.49], [-0.003, 5.112, -3.613], [-2.555, 2.553, -3.601], [-2.54, 5.112, -3.608], [0.0, 0.002, -3.616], [0.002, 2.553, -3.609], [0.0, 6.387, -2.71], [-2.555, 3.832, -2.71], [-2.555, 6.387, -2.71], [0.0, 1.278, -2.71], [0.0, 3.832, -2.71], [1.278, 3.832, -1.807], [-1.278, 1.278, -1.807], [-1.278, 3.832, -1.807], [-1.278, 6.387, -1.807], [-3.832, 3.832, -1.807], [1.278, 5.11, -0.903], [-1.278, 2.555, -0.903], [-1.278, 5.11, -0.903], [-3.832, 2.555, -0.903], [-3.832, 5.11, -0.903], [-2.555, 5.11, 0.0], [0.0, 0.0, 0.0], [0.0, 2.555, 0.0], [0.0, 5.11, 0.0], [-2.555, 2.555, 0.0], [-2.555, 6.387, 0.903], [0.0, 1.278, 0.903], [0.0, 3.832, 0.903], [0.0, 6.387, 0.903], [-2.555, 3.832, 0.903], [-1.278, 3.832, 1.807], [-1.278, 6.387, 1.807], [-3.832, 3.832, 1.807], [1.278, 3.832, 1.807], [-1.278, 1.278, 1.807], [-1.278, 5.11, 2.71], [-3.832, 2.555, 2.71], [-3.832, 5.11, 2.71], [1.278, 5.11, 2.71], [-1.278, 2.555, 2.71], [-0.002, 2.553, 3.602], [0.001, 5.104, 3.598], [-2.552, 2.552, 3.597], [-2.555, 5.102, 3.602], [-0.0, -0.004, 3.594], [0.005, 6.375, 4.509], [-2.565, 6.389, 4.513], [-0.001, 1.276, 4.512], [-2.545, 3.825, 4.509], [-0.003, 3.828, 4.52], [-1.282, 6.372, 5.363], [-3.819, 3.835, 5.378], [-1.272, 1.248, 5.4], [-1.276, 3.816, 5.406], [1.265, 3.847, 5.418], [-3.831, 2.562, 6.265], [-1.272, 5.078, 6.321], [-3.807, 5.113, 6.332], [-1.268, 2.545, 6.336], [1.266, 5.101, 6.357], [-2.576, 2.318, 7.033], [-2.528, 5.282, 7.102], [0.021, 0.07, 7.209], [0.034, 2.448, 7.281], [-0.034, 5.144, 7.304], [-2.736, 1.409, 8.108], [0.141, 1.211, 8.144], [-2.24, 6.243, 8.871], [-0.026, 3.713, 9.027], [-3.22, 3.88, 9.481], [-1.405, 0.862, 9.647], [-1.009, 5.056, 11.357], [1.582, 3.755, 11.382], [-2.228, 2.517, 11.557], [0.349, 1.228, 11.609], [0.908, 5.624, 13.419], [-2.82, 4.484, 13.473], [-0.296, 3.181, 13.442], [-1.6, 6.94, 13.44], [-2.225, 2.498, 15.387], [1.606, 3.794, 15.415], [0.317, 1.228, 15.382], [-0.944, 5.066, 15.428], [0.962, 5.687, 17.413], [-2.873, 4.407, 17.333], [-0.314, 3.152, 17.356], [-1.594, 6.966, 17.365]]}, "structure_relaxed_in_r2scan": {"lattice_angstrom": [[2.555, 5.11, 0.0], [-5.11, 2.555, 0.0], [-0.258, -0.583, 29.814]], "species": ["Pt", "Pt", "Pt", "Pt", "Pt", "Pt", "Sc", "Sc", "B", "B", "B", "N", "N", "N", "N", "N", "B", "B", "B", "B", "B", "N", "N", "N", "N", "N", "B", "B", "B", "B", "B", "N", "N", "N", "N", "N", "B", "B", "B", "B", "B", "N", "N", "N", "N", "N", "B", "B", "B", "B", "B", "N", "N", "N", "N", "N", "B", "B", "B", "B", "B", "N", "N", "N", "N", "N", "B", "B", "B", "B", "B", "N", "N", "N", "N", "N", "B", "B", "B", "B", "B", "N", "N", "N", "N", "N", "B", "B", "B", "B", "B", "N", "N", "Pt", "Pt", "Sc", "Sc", "Pt", "Pt", "Pt", "Pt", "Sc", "Sc", "Pt", "Pt", "Pt", "Pt", "Pt", "Pt", "Sc", "Sc", "Pt", "Pt"], "cartesian_positions_angstrom": [[0.47, 1.674, -10.759], [-2.112, 2.966, -10.682], [1.745, 4.192, -10.624], [-0.868, 5.468, -10.637], [-0.156, 3.379, -8.823], [-3.969, 2.467, -8.82], [-1.626, 0.946, -8.779], [-2.489, 5.073, -8.161], [-2.722, 2.582, -7.084], [-4.936, 2.526, -7.056], [-0.032, 2.55, -7.045], [-0.032, 1.257, -6.316], [-2.521, 1.329, -6.364], [-2.564, 3.818, -6.321], [-2.577, 6.43, -6.315], [-0.009, 3.731, -6.268], [-1.265, 6.351, -5.474], [-1.291, 3.836, -5.44], [1.274, 3.844, -5.435], [-1.33, 1.279, -5.409], [-3.793, 3.838, -5.388], [-1.278, 5.108, -4.531], [-3.833, 2.545, -4.513], [-3.83, 5.108, -4.515], [1.263, 5.114, -4.514], [-1.282, 2.55, -4.494], [-0.005, 5.109, -3.623], [-2.558, 2.553, -3.613], [-2.557, 5.113, -3.622], [-0.003, 0.001, -3.622], [-0.004, 2.554, -3.614], [0.0, 6.387, -2.71], [-2.555, 3.832, -2.71], [-2.555, 6.387, -2.71], [0.0, 1.278, -2.71], [0.0, 3.832, -2.71], [1.278, 3.832, -1.807], [-1.278, 1.278, -1.807], [-1.278, 3.832, -1.807], [-1.278, 6.387, -1.807], [-3.832, 3.832, -1.807], [1.278, 5.11, -0.903], [-1.278, 2.555, -0.903], [-1.278, 5.11, -0.903], [-3.832, 2.555, -0.903], [-3.832, 5.11, -0.903], [-2.555, 5.11, 0.0], [0.0, 0.0, 0.0], [0.0, 2.555, 0.0], [0.0, 5.11, 0.0], [-2.555, 2.555, 0.0], [-2.555, 6.387, 0.903], [0.0, 1.278, 0.903], [0.0, 3.832, 0.903], [0.0, 6.387, 0.903], [-2.555, 3.832, 0.903], [-1.278, 3.832, 1.807], [-1.278, 6.387, 1.807], [-3.832, 3.832, 1.807], [1.278, 3.832, 1.807], [-1.278, 1.278, 1.807], [-1.278, 5.11, 2.71], [-3.832, 2.555, 2.71], [-3.832, 5.11, 2.71], [1.278, 5.11, 2.71], [-1.278, 2.555, 2.71], [-0.001, 2.555, 3.612], [0.001, 5.105, 3.606], [-2.552, 2.557, 3.603], [-2.557, 5.113, 3.604], [-0.0, 0.002, 3.605], [0.005, 6.38, 4.507], [-2.558, 6.395, 4.516], [-0.002, 1.279, 4.52], [-2.555, 3.836, 4.509], [-0.002, 3.83, 4.524], [-1.278, 6.381, 5.376], [-3.826, 3.846, 5.402], [-1.274, 1.255, 5.419], [-1.283, 3.828, 5.416], [1.269, 3.849, 5.434], [-3.834, 2.574, 6.278], [-1.289, 5.103, 6.313], [-3.815, 5.124, 6.344], [-1.28, 2.549, 6.326], [1.269, 5.102, 6.368], [-2.578, 2.349, 7.049], [-2.536, 5.278, 7.15], [0.02, 0.054, 7.264], [0.02, 2.47, 7.277], [-0.049, 5.14, 7.305], [-2.714, 1.409, 8.09], [0.127, 1.253, 8.132], [-2.19, 6.22, 8.919], [-0.167, 3.722, 8.971], [-3.306, 3.904, 9.57], [-1.459, 0.775, 9.629], [-1.13, 4.918, 11.307], [1.458, 3.592, 11.326], [-2.36, 2.372, 11.527], [0.215, 1.074, 11.594], [0.777, 5.494, 13.39], [-2.953, 4.34, 13.436], [-0.426, 3.047, 13.332], [-1.74, 6.797, 13.344], [-2.364, 2.353, 15.26], [1.472, 3.657, 15.294], [0.178, 1.093, 15.271], [-1.074, 4.923, 15.313], [0.826, 5.563, 17.26], [-3.007, 4.273, 17.17], [-0.444, 3.02, 17.202], [-1.733, 6.827, 17.216]]}}], "notes_on_the_results": {"notes": ["the search could add or remove atoms at the chemical potentials given, as if from a reservoir, and the interface energy includes what that gained; had the two crystals been their only source, with pure elements left over, the same cells would give 5.27 J/m², or less if those elements reacted in turn"]}, "run_times": ["structure search with the learned potential PET-MAD (113 atoms): 698 s on 16 vCPUs (Intel Xeon).", "r²SCAN relaxation in our DFT code (113 atoms): 126 s on 16 vCPUs (AMD EPYC).", "r²SCAN single point in our DFT code (113 atoms): 249 s on 16 vCPUs (AMD EPYC)."]}